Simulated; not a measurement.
{"series": "A surface atom desorbs with its end groups (the surface: bare α-Al₂O₃(0001); the earlier steps: 3 × HX on one Al; what leaves with it: X₃; the atom: Al)", "what_changes": "the halogen X", "about": "These values are gathered from the members' own records, and the series may have further members that aren't given here. A pair of members is compared in the methods that have both. The methods disagree on it if two put it in opposite orders, each by more than any stated margin, and it's otherwise too close to tell if one is within that margin. Signs are counted likewise. A percentage is null where the mean size is within the margin. Agreement between methods doesn't show that they're right.", "quantities": [{"quantity": "the largest rise on the whole way from the reactants to the products, any desorption included, in eV", "methods_and_checks": ["Plane-wave PAW DFT on slabs in the DFT code, with no zero-point terms. A learned potential proposed the structures, r²SCAN+rVV10 converged them, and any other method is a single point on those. This sort of step hasn't been checked against measurements. Where 17 saddles from the same search were set against experiments, mostly for small molecules on silicon and metals, r²SCAN+rVV10's energy from the gas was off by 0.38 eV on average (70% of their mean size), and too low in 16. RPBE has no dispersion term, so can put a state that dispersion binds, as it does a large adsorbed molecule, far too high. The methods' agreement is therefore also counted without it."], "members": [{"member": "F", "note": "Its own record lists a doubt.", "r²SCAN+rVV10": 6.06, "HSE06-D3(BJ)": 5.97, "rev-vdW-DF2": 5.51, "RPBE": 4.67, "ωB97M-V": 5.97}, {"member": "Cl", "r²SCAN+rVV10": 5.92, "HSE06-D3(BJ)": 6.13, "rev-vdW-DF2": 5.5, "RPBE": 4.36, "ωB97M-V": 5.97}], "agreement": {"margin": 0.03, "all methods but RPBE": {"on_each_member's_sign": {"agree": 2, "disagree": 0}, "on_each_pair's_order": {"agree": 0, "disagree": 1}}, "all methods": {"on_each_member's_sign": {"agree": 2, "disagree": 0}, "on_each_pair's_order": {"agree": 0, "disagree": 1}}, "HSE06-D3(BJ) against r²SCAN+rVV10": {"on_each_member's_sign": {"agree": 2, "disagree": 0}, "on_each_pair's_order": {"agree": 0, "disagree": 1}, "mean_difference": 0.06, "mean_absolute_difference_as_percent_of_the_mean_size": 2.5, "mean_absolute_difference_in_changes_between_members_as_percent_of_their_mean_size": 214.3}, "rev-vdW-DF2 against r²SCAN+rVV10": {"on_each_member's_sign": {"agree": 2, "disagree": 0}, "on_each_pair's_order": {"agree": 0, "disagree": 0, "too_close_to_tell": 1}, "mean_difference": -0.485, "mean_absolute_difference_as_percent_of_the_mean_size": 8.1, "mean_absolute_difference_in_changes_between_members_as_percent_of_their_mean_size": 92.9}, "ωB97M-V against r²SCAN+rVV10": {"on_each_member's_sign": {"agree": 2, "disagree": 0}, "on_each_pair's_order": {"agree": 0, "disagree": 0, "too_close_to_tell": 1}, "mean_difference": -0.02, "mean_absolute_difference_as_percent_of_the_mean_size": 1.2, "mean_absolute_difference_in_changes_between_members_as_percent_of_their_mean_size": 100.0}, "RPBE against r²SCAN+rVV10": {"on_each_member's_sign": {"agree": 2, "disagree": 0}, "on_each_pair's_order": {"agree": 1, "disagree": 0}, "mean_difference": -1.47, "mean_absolute_difference_as_percent_of_the_mean_size": 24.6, "mean_absolute_difference_in_changes_between_members_as_percent_of_their_mean_size": 121.4}}}, {"quantity": "the reaction energy, in eV", "methods_and_checks": ["Plane-wave PAW DFT on slabs in the DFT code, with no zero-point terms. A learned potential proposed the structures, r²SCAN+rVV10 converged them, and any other method is a single point on those. This sort of step hasn't been checked against measurements. Where 17 saddles from the same search were set against experiments, mostly for small molecules on silicon and metals, r²SCAN+rVV10's energy from the gas was off by 0.38 eV on average (70% of their mean size), and too low in 16. RPBE has no dispersion term, so can put a state that dispersion binds, as it does a large adsorbed molecule, far too high. The methods' agreement is therefore also counted without it."], "members": [{"member": "F", "note": "Its own record lists a doubt.", "r²SCAN+rVV10": 6.06, "HSE06-D3(BJ)": 5.97, "rev-vdW-DF2": 5.51, "RPBE": 4.67, "ωB97M-V": 5.97}, {"member": "Cl", "r²SCAN+rVV10": 5.92, "HSE06-D3(BJ)": 6.13, "rev-vdW-DF2": 5.5, "RPBE": 4.36, "ωB97M-V": 5.97}], "agreement": {"margin": 0.03, "all methods but RPBE": {"on_each_member's_sign": {"agree": 2, "disagree": 0}, "on_each_pair's_order": {"agree": 0, "disagree": 1}}, "all methods": {"on_each_member's_sign": {"agree": 2, "disagree": 0}, "on_each_pair's_order": {"agree": 0, "disagree": 1}}, "HSE06-D3(BJ) against r²SCAN+rVV10": {"on_each_member's_sign": {"agree": 2, "disagree": 0}, "on_each_pair's_order": {"agree": 0, "disagree": 1}, "mean_difference": 0.06, "mean_absolute_difference_as_percent_of_the_mean_size": 2.5, "mean_absolute_difference_in_changes_between_members_as_percent_of_their_mean_size": 214.3}, "rev-vdW-DF2 against r²SCAN+rVV10": {"on_each_member's_sign": {"agree": 2, "disagree": 0}, "on_each_pair's_order": {"agree": 0, "disagree": 0, "too_close_to_tell": 1}, "mean_difference": -0.485, "mean_absolute_difference_as_percent_of_the_mean_size": 8.1, "mean_absolute_difference_in_changes_between_members_as_percent_of_their_mean_size": 92.9}, "ωB97M-V against r²SCAN+rVV10": {"on_each_member's_sign": {"agree": 2, "disagree": 0}, "on_each_pair's_order": {"agree": 0, "disagree": 0, "too_close_to_tell": 1}, "mean_difference": -0.02, "mean_absolute_difference_as_percent_of_the_mean_size": 1.2, "mean_absolute_difference_in_changes_between_members_as_percent_of_their_mean_size": 100.0}, "RPBE against r²SCAN+rVV10": {"on_each_member's_sign": {"agree": 2, "disagree": 0}, "on_each_pair's_order": {"agree": 1, "disagree": 0}, "mean_difference": -1.47, "mean_absolute_difference_as_percent_of_the_mean_size": 24.6, "mean_absolute_difference_in_changes_between_members_as_percent_of_their_mean_size": 121.4}}}]}